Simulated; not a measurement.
{"material": "amorphous In₆₈Ga₃₂ oxide", "family": "amorphous oxide semiconductors", "design": {"base": "In", "second": "Ga", "second_percent": 32, "third": null, "third_percent": 0, "fourth": null, "fourth_percent": 0}, "nominal_atomic_percent": {"Ga": 12.8, "In": 27.2, "O": 60.0}, "method": "One cell of this glass, which learned potentials quenched from the melt and DFT then relaxed. One cell's values scatter about the glass's. Springs kept the hot anions from pairing. So fast a quench leaves more disorder than a real glass has, and the composition may really crystallise or unmix. VASP then calculated the cells in r²SCAN+rVV10 at one k-point, without spin. A cell counts as relaxed if no force is over 0.15 eV/Å. A learned potential proposes how the ions follow a strain or a field, and directions in which it slides are pinned. That can leave one cell's modulus a fifth too high. The moduli are Voigt's averages, an upper bound. Neighbours are counted within 1.32 times the cation's usual distance to its three nearest anions, and their means are over the cations. The mean bond length averages each kind of bond's median. The formation energy is from the elements' crystals and molecules, whose runs had their own cutoff and k-meshes, with no correction. The electrons' responses are plain r²SCAN's. The spectrum is of independent electrons on a finer mesh, with the empty bands raised by HSE06's shift. Tauc's line is fitted where α is 30,000 to 200,000 per cm, and no gap is given where it ends well below the cells' lowest transitions. The index is at 633 nm, from ε∞ in a finite field, with that spectrum's dispersion.", "check_against_measurements": {"summary": "Against measurements on dense films and bulk glasses of oxides and oxynitrides, this method's mean error, and its root-mean-square error in a change, were: density 1% low and 5% (45 cases); Young's modulus 18% low and 21% (29 cases); index 1% high and 3% (34 cases); dielectric constant κ 3% low and 37% (76 cases); Tauc gap 13% low and 23% (31 cases, and 1 with no value). Over amorphous materials of all sorts, they were 1% high and 2% for 50 bond lengths, and 1% high and 13% for 53 coordination numbers. No formation energy or thermal conductivity was compared.", "properties": {"density": {"bar": "met", "least_change_taken_as_resolved": "12%"}, "Young's modulus": {"bar": "missed, with an error in a change of 21% (23% among films), against a bar of 11% and 64% for predicting no change", "least_change_taken_as_resolved": "26%"}, "refractive index": {"bar": "missed, with an error in a change of 4.1% among films, against a bar of 3.5% and 19% for predicting no change", "least_change_taken_as_resolved": "7%"}, "dielectric constant κ": {"bar": "missed, with an error in a change of 37% (45% among films), against a bar of 15% and 90% for predicting no change", "least_change_taken_as_resolved": "57%"}, "mean bond length": {"bar": "missed, with an error in a change of 2.7% among films, against a bar of 2% and 22% for predicting no change", "least_change_taken_as_resolved": "4%"}, "mean coordination number": {"bar": "missed, with an error in a change of 13% (15% among films), against a bar of 10% and 69% for predicting no change", "least_change_taken_as_resolved": "17%"}}}, "atoms_in_the_cell": {"Ga": 12, "In": 28, "O": 60}, "density_g_per_cm3": 6.471, "youngs_modulus_gpa": 107.872, "mean_coordination": 5.225, "mean_bond_length_angstrom": 2.082, "formation_energy_ev_per_atom": -1.853, "static_dielectric_constant": 18.618, "bulk_modulus_gpa": 120.237, "shear_modulus_gpa": 39.939, "hse06_gap_between_levels_at_gamma_ev": 2.352, "failures": [], "structure_from_the_learned_potential": {"cubic_cell_side_angstrom": 10.9, "positions_angstrom": {"Ga": [[6.081, 1.515, 8.805], [6.564, 0.641, 4.587], [5.129, 2.82, 6.414], [2.779, 10.179, 1.241], [3.987, 7.635, 2.829], [10.647, 4.144, 9.1], [4.337, 1.788, 0.382], [0.294, 1.346, 2.209], [1.713, 8.54, 9.564], [1.213, 0.658, 10.036], [1.559, 3.324, 0.26], [10.299, 5.458, 6.23]], "In": [[1.027, 2.239, 6.793], [1.972, 6.319, 0.9], [7.964, 2.557, 2.617], [3.456, 2.038, 3.772], [10.004, 9.658, 0.878], [3.371, 4.269, 8.751], [6.392, 5.728, 6.84], [5.023, 4.562, 1.997], [5.243, 8.575, 5.626], [6.878, 9.526, 9.182], [3.257, 5.427, 5.307], [0.022, 7.616, 3.746], [10.294, 10.318, 7.828], [6.215, 10.079, 1.524], [9.501, 10.873, 4.268], [7.944, 5.561, 4.035], [9.543, 5.202, 1.221], [8.229, 8.333, 6.07], [9.784, 7.306, 9.269], [8.654, 2.789, 6.633], [7.063, 4.394, 10.026], [2.06, 10.463, 4.589], [3.423, 0.017, 7.529], [9.083, 1.732, 10.405], [4.472, 7.292, 8.926], [0.579, 4.206, 3.741], [1.861, 7.648, 6.701], [7.021, 7.264, 0.853]], "O": [[6.891, 9.857, 5.213], [0.446, 8.409, 8.144], [7.905, 9.277, 0.515], [1.35, 3.739, 8.203], [1.116, 6.028, 5.431], [0.256, 4.908, 10.788], [4.545, 10.874, 0.666], [6.699, 2.441, 7.314], [3.24, 6.027, 7.4], [2.375, 10.053, 10.28], [8.262, 3.418, 0.643], [5.086, 4.517, 5.744], [5.167, 1.726, 4.956], [3.862, 10.049, 5.667], [10.621, 3.682, 5.713], [9.528, 6.811, 5.135], [0.192, 2.355, 10.234], [6.749, 0.723, 2.741], [10.264, 10.766, 9.907], [3.998, 2.448, 7.808], [3.053, 0.187, 2.909], [9.399, 1.123, 1.723], [8.884, 3.432, 8.886], [5.556, 5.198, 8.687], [6.648, 4.105, 3.241], [10.037, 1.37, 7.12], [5.977, 7.823, 7.471], [3.851, 7.341, 4.679], [0.392, 0.944, 4.001], [5.733, 8.244, 10.302], [5.614, 2.618, 10.216], [10.325, 5.721, 8.037], [5.666, 8.259, 2.393], [5.332, 10.804, 8.334], [2.697, 7.069, 10.045], [1.111, 2.978, 2.045], [8.436, 6.169, 10.392], [2.485, 1.323, 5.689], [9.726, 9.705, 5.912], [3.518, 5.893, 2.413], [2.631, 1.839, 10.614], [2.956, 4.497, 10.832], [0.144, 8.022, 10.821], [2.518, 3.785, 4.351], [7.545, 0.624, 9.558], [0.935, 0.006, 1.164], [4.344, 2.663, 1.992], [1.231, 8.699, 5.015], [8.208, 1.605, 4.726], [5.957, 5.517, 0.513], [6.817, 7.022, 5.164], [8.442, 6.63, 2.291], [9.934, 9.279, 2.946], [9.455, 4.114, 3.129], [1.45, 0.475, 8.118], [3.084, 8.752, 8.011], [8.185, 4.793, 6.144], [0.511, 6.029, 2.455], [2.596, 8.435, 1.926], [8.581, 8.735, 8.197]]}}, "structure_relaxed_by_dft": {"cubic_cell_side_angstrom": 10.875, "positions_angstrom": {"Ga": [[6.057, 1.514, 8.782], [6.547, 0.647, 4.575], [5.113, 2.818, 6.4], [2.775, 10.15, 1.232], [3.973, 7.619, 2.833], [10.623, 4.133, 9.078], [4.331, 1.781, 0.381], [0.298, 1.343, 2.21], [1.712, 8.518, 9.537], [1.208, 0.657, 10.009], [1.558, 3.324, 0.261], [10.268, 5.446, 6.215]], "In": [[1.02, 2.23, 6.772], [1.963, 6.311, 0.898], [7.941, 2.562, 2.611], [3.442, 2.029, 3.762], [9.982, 9.638, 0.871], [3.366, 4.258, 8.741], [6.382, 5.722, 6.831], [4.995, 4.551, 1.982], [5.243, 8.562, 5.612], [6.852, 9.492, 9.148], [3.254, 5.412, 5.277], [0.017, 7.6, 3.722], [10.267, 10.292, 7.804], [6.215, 10.059, 1.509], [9.458, 10.85, 4.241], [7.915, 5.553, 4.028], [9.527, 5.19, 1.225], [8.222, 8.312, 6.051], [9.767, 7.294, 9.257], [8.634, 2.783, 6.603], [7.054, 4.388, 10.0], [2.05, 10.43, 4.582], [3.412, 0.006, 7.505], [9.055, 1.723, 10.377], [4.465, 7.265, 8.908], [0.577, 4.199, 3.743], [1.863, 7.619, 6.68], [7.005, 7.246, 0.856]], "O": [[6.897, 9.841, 5.2], [0.444, 8.383, 8.116], [7.897, 9.243, 0.507], [1.356, 3.718, 8.192], [1.109, 5.999, 5.401], [0.265, 4.909, 10.764], [4.542, 10.838, 0.654], [6.691, 2.434, 7.292], [3.227, 6.0, 7.376], [2.389, 10.034, 10.24], [8.252, 3.413, 0.644], [5.082, 4.517, 5.729], [5.15, 1.73, 4.937], [3.87, 10.033, 5.632], [10.588, 3.661, 5.708], [9.502, 6.801, 5.113], [0.18, 2.351, 10.222], [6.732, 0.732, 2.724], [10.235, 10.734, 9.882], [3.998, 2.435, 7.811], [3.036, 0.181, 2.898], [9.371, 1.105, 1.733], [8.85, 3.43, 8.865], [5.537, 5.188, 8.67], [6.622, 4.106, 3.226], [9.999, 1.369, 7.131], [5.979, 7.821, 7.47], [3.835, 7.331, 4.687], [0.387, 0.945, 4.009], [5.707, 8.226, 10.292], [5.611, 2.629, 10.199], [10.305, 5.716, 8.023], [5.656, 8.249, 2.406], [5.325, 10.77, 8.293], [2.695, 7.041, 10.017], [1.117, 2.976, 2.049], [8.415, 6.155, 10.367], [2.485, 1.311, 5.687], [9.712, 9.691, 5.886], [3.491, 5.874, 2.43], [2.631, 1.843, 10.567], [2.968, 4.498, 10.822], [0.162, 7.998, 10.81], [2.504, 3.759, 4.366], [7.511, 0.612, 9.559], [0.935, 0.006, 1.151], [4.325, 2.651, 1.993], [1.234, 8.662, 4.999], [8.189, 1.622, 4.714], [5.94, 5.506, 0.508], [6.786, 7.015, 5.145], [8.425, 6.622, 2.291], [9.903, 9.258, 2.933], [9.427, 4.105, 3.135], [1.435, 0.461, 8.089], [3.091, 8.729, 7.978], [8.169, 4.795, 6.145], [0.505, 6.007, 2.446], [2.571, 8.403, 1.919], [8.565, 8.713, 8.175]]}}, "run_times": ["melt and quench on the learned potential PET-MAD-S 1.6, 6 runs (100 atoms): 5,705 to 9,880 s each on 4 vCPUs (AMD EPYC, Intel Xeon).", "r²SCAN+rVV10 relaxation in VASP, 6 runs (100 atoms): 1,916 to 5,746 s each on 16 vCPUs (AMD EPYC, Intel Xeon).", "r²SCAN response to a field in VASP, 4 runs (100 atoms): 1,601 to 3,442 s each on 16 vCPUs (AMD EPYC, Intel Xeon).", "r²SCAN+rVV10 force constants in VASP, 4 runs (100 atoms): 1,294 to 2,213 s each on 16 vCPUs (AMD EPYC, Intel Xeon).", "r²SCAN+rVV10 elastic constants in VASP, 6 runs (100 atoms): 2,429 to 3,262 s each on 16 vCPUs (AMD EPYC, Intel Xeon).", "HSE06 levels in VASP, 4 runs (100 atoms): 284 to 384 s each on 16 vCPUs (AMD EPYC, Intel Xeon).", "r²SCAN optical spectrum in VASP, 4 runs (100 atoms): 1,127 to 3,348 s each on 16 vCPUs (AMD EPYC, Intel Xeon)."]}